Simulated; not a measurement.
{"formula": "SrTe", "space_group": "Fm-3m", "property": "the elastic constants, and the bulk, shear and Young's moduli", "method": {"name": "small strains, starting from the crystal as relaxed in vdW-DF2", "program": "VASP 6.6.1", "run_in": "vdW-DF2", "as_run": ["VASP strained the relaxed crystal, in vdW-DF2."], "in_general": "The cell is strained slightly along each independent direction, its atoms are relaxed, and the elastic constants are read from the stresses, in the ground state's own method and magnetic order. The moduli are Hill's means for a dense polycrystal at 0 K. They say how a perfect crystal gives at first, and nothing of when it yields or breaks. Our DFT code, VASP or ABINIT gives the forces and stresses, and our own scripts fit the constants to them. Outside our DFT code they also relax the atoms, and they correct VASP's stress for its cutoff."}, "notes": ["VASP strained the relaxed crystal, in vdW-DF2."], "values": {"bulk_modulus_in_GPa": 31, "shear_modulus_in_GPa": 20, "Young's_modulus_in_GPa": 50}, "structure": {"cell": {"a": 6.847}, "sites": [["Sr", "4a", 0, 0, 0], ["Te", "4b", 0.5, 0.5, 0.5]], "relaxed_in": "vdW-DF2", "starting_structure": "a calculated one from the Materials Project"}, "notes_on_the_results": {"notes": ["Elastic constants in GPa (atoms relaxed under strains of about 1%): C₁₁ = 71.6, C₁₂ = 10.9, C₄₄ = 15.3.", "A polycrystal, by Hill's mean: bulk modulus 31.1 GPa, shear modulus 20.2 GPa, Young's modulus 49.9 GPa, Poisson's ratio 0.23."]}, "run_times": {"this_calculation": ["The learned potential PET-OMat, finite-difference Hessian to precondition DFT's relaxation, 2 runs (2 atoms): 1 s each on 4 vCPUs (AMD EPYC).", "VASP, vdW-DF2 relaxation in a fixed cell for the elastic constants, 2 runs (2 atoms, 6×6×6 k-mesh, 1 step): 19 to 37 s each on 16 vCPUs.", "Together these used 15 vCPU-minutes."]}}